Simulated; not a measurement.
{"formula": "InGeMoO6", "space_group": "P4_2nm", "property": "refractive index and optical absorption", "method": {"name": "r²SCAN+U by independent particles, moved to HSE06's gap, without excitons, local fields, phonons or spin–orbit coupling", "program": "dft", "known_error": "We have no test on magnets, and in our tests on 54 other crystals with direct gaps over 1.2 eV, it missed the refractive index measured below the gap by 3% on average."}, "notes": ["Those differ slightly, which adds to the error of any difference between the runs, and can by itself fail a check.", "In a magnet one shift for all transitions is crude, and those within an ion's own shell, which colour many such crystals, are missing.", "Spin–orbit coupling, which is left out, may change the gap and this spectrum.", "The onsets share the error of HSE06's gap. In our one test on a magnet of a 4d or 5d metal HSE06's gap was about 2 eV wider than the measured one, and in 44 magnetic insulators of 3d metals it missed by 0.7 eV on average.", "Coordinates of k are in the reciprocal axes of the conventional cell.", "The remaining notes are on the crystal's structure and ground state.", "The gap in r²SCAN+U may be too narrow, but a U on Mo or W can also open a gap in a crystal that is really a metal.", "r²SCAN+U can choose the wrong magnetic order, or give one to a crystal that really has none.", "A U can give moments to a compound with one d electron that really has none, as it does the metal SrVO₃, and VO₂, whose ions really pair."], "caution": "Some of these results are doubtful; see the notes after them.", "values": {"refractive_index_at_long_wavelengths": 2.31, "electronic_permittivity": 5.34, "refractive_index_at_589_nm": 2.46, "refractive_index_at_589_nm_by_polarisation": {"across c": 2.44, "along c": 2.5}, "birefringence_at_long_wavelengths": 0.068, "birefringence_at_589_nm": 0.062, "abbe_number": null, "onset_of_direct_absorption_at_1_per_μm_eV": 2.69, "onset_above_band_gap_eV": 0.34, "onset_of_direct_absorption_at_10_per_μm_eV": 3.31, "direct_absorption_at_589_nm_per_μm": 0, "efficiency_of_an_ideal_solar_cell_0.5_μm_thick_by_direct_absorption_percent": 8.5}, "structure": {"cell": {"a": 4.61, "c": 9.335}, "sites": [["In", "2a", 0, 0, 0], ["Ge", "2a", 0, 0, 0.3349], ["Mo", "2a", 0, 0, 0.666], ["O", "4c", 0.1802, 0.1802, 0.4969], ["O", "4c", 0.2055, 0.2055, 0.1849], ["O", "4c", 0.213, 0.213, 0.8251]], "relaxed_in": "r²SCAN+U (U = 2.7 eV on Mo)", "starting_structure": "a calculated one from the Alexandria database"}, "ground_state": {"method": "r²SCAN+U", "program": "dft", "energy_above_hull_meV_per_atom": 43, "magnetic_order": "antiferromagnetic"}, "notes_on_the_results": {"notes": ["Every transition is moved up by 0.38 eV, which makes the least direct gap 2.38 eV, as in HSE06. The band gap in HSE06 is 2.35 eV, and without phonons nothing is absorbed between the two.", "The transition across r²SCAN+U's least direct gap, at a point near k = (0.3, 0.3, 0), is weak: its Kane energy 2|p|²/m is 0.02 eV, as a mean over polarisations (0.01 across c and 0.03 along c). No transition at that point up to 3.0 eV higher has a mean Kane energy of 1 eV.", "Direct absorption that is under 1 per μm, but can still matter in a thick piece, begins at the least direct gap of 2.38 eV.", "Some polarisation reaches 1 per μm at 2.56 eV, and at 2.70 eV all of them do, a spread of 0.14 eV. By axis, it is first reached at 2.56 eV across c and 2.68 eV along c. In between, the strongest absorption falls back to 0.60 per μm, at 2.64 eV.", "Up to 9 eV, the mean ε₂, smoothed, has peaks of 6.3 at 4.2 eV, 3.3 at 6.4 eV and 5.0 at 8.4 eV.", "The mean index rises by 0.1463 from 656 to 486 nm, for an Abbe number of 10.0, which doesn't count, since the crystal absorbs at or near those wavelengths.", "Sunlight (AM1.5G) offers 8.2 mA/cm² above the band gap of 2.35 eV, of which a film 500 nm thick on a mirror, with no reflection at its front, absorbs 4.5. With only the radiative loss of a perfect absorber with that gap, a film's efficiency would be 8.5%.", "HSE06 can hold up moments and open a false gap in a compound of a 4d or 5d metal that is really a metal, as many ruthenates and molybdates are."]}, "run_times": {"this_property": ["HSE06 single point with band energies (18 atoms, 75 k-points, bands at 9 k-points, spin-polarised): 2.2 min on 16 vCPUs (AMD EPYC).", "PBEsol+U single point, 2 runs (18 atoms, 16 k-points, spin-polarised): 11 to 12 s each on 4 vCPUs (AMD EPYC).", "PBEsol+U search for the lowest filling of the orbitals (18 atoms, 16 k-points, spin-polarised, light settings): 32 s on 4 vCPUs (AMD EPYC).", "HSE06 single point with band energies (18 atoms, 75 k-points, bands at 12 k-points, spin-polarised): 8.0 min on 16 vCPUs (AMD EPYC).", "r²SCAN+U single point with independent-particle optics, 2 runs (18 atoms, 192 k-points, spin-polarised): 44 s (1 k-point for the optics, 35 empty bands) and 13 min (57 empty bands) on 16 vCPUs (AMD EPYC).", "Together these used 6.4 vCPU-hours."]}}